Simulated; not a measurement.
{"series": "XPS lines: Impurities in place of the oxide's cation at interface 1, in a stack of amorphous Al₂O₃ between Mo(110) electrodes with 6.2 more O per nm², by the element", "what_changes": "the element. The atom with the hole differs too, as each member says", "about": "These values are gathered from the members' own records, and the series may have further members that aren't given here. A pair of members is compared in the methods that have both. The methods disagree on it if two put it in opposite orders, each by more than any stated margin, and it's otherwise too close to tell if one is within that margin. Signs are counted likewise. A percentage is null where the mean size is within the margin. Agreement between methods doesn't show that they're right.", "quantities": [{"quantity": "the change that the defect makes in an atom's O 1s binding energy, in eV", "methods_and_checks": ["XPS binding energies by ΔSCF in VASP 6.6.1, with plane waves to 420 eV and PAW potentials, in the meta-GGA r²SCAN, the meta-GGA LAK and the GGA PBEsol, each self-consistent. A binding energy is the total energy with one core electron taken from one atom, less the ground state's, with the atoms held. The valence electrons relax about the hole. The hole is spherical and has no spin, and the other core electrons are frozen, so there are no multiplets, spin–orbit splittings, satellites or widths. The structures were relaxed beforehand in our DFT code's r²SCAN. The runs have the one k-point (¼, ¼, 0), 0.2 eV of Gaussian smearing and no spin. The electron goes to the Fermi level, so the cell stays neutral. The hole's periodic images are removed by this study's own model of a Gaussian charge between grounded plates, with the oxide's calculated optical permittivity. The metal's electrons screen the hole, partly on its own atom, whose gain is counted in the bands within about 1 eV of the Fermi level. Holes are made only in the metal and within about 5.5 Å of it, since in so small a cell a further one and its images can pull the oxide's conduction band down to the Fermi level. The defect has the lowest form that a search found near its site, from starts that were built by rule or proposed by learned potentials. It's named as it was built, and its bonds show what it became. Only a few of the added and near atoms have a hole. Most near ones were picked for a bond to an added atom or for the largest change of their potential in our DFT code, so they aren't typical. The Fermi level sets its charge. Its own images are removed by that model too, with the static permittivity and a charge that is fitted to the far atoms' levels. Each binding energy is calculated as a difference from the same line in a gas, and put on an absolute scale by the measured O 1s at 539.9 eV in H₂O (as given in Huang, J. Chem. Theory Comput., 20, 7990, 2024). A shift uses no measured value. Against measurements, this study's HSE06 values (r²SCAN's at metals) were off on average by 0.32 eV (28.4%) in 55 shifts of atoms at interfaces or defects (with the right sign in 50 of the 51 of 0.3 eV or more), 0.33 eV (12.1%) in 16 shifts between layers (with the right sign in 16 of the 16 of 0.3 eV or more) and 0.42 eV (42% of a typical shift of 1 eV) in 38 lines counted from another element's or from a metal's Fermi level. Our marks are 25% with nine right signs in ten for each of the first two groups, and 0.5 eV for the third. By those, the first misses. Without GeO₂'s values, whose miss led us to change Ge's PAW file, the first group was 0.29 eV (26.6%) off, and the first misses. 49 more measured values have no calculated one. A measured peak's assignment to a bonding is itself often inferred, and some were measured on another shell, as Ga's and Ge's 3d. Of the shifts in the first two groups, O's 12 were 0.50 eV (32.1%) off. As a test of the frozen core, HSE06's shifts between gas molecules were set against all-electron ΔSCF in PySCF: O 1s was, on average over 15 shifts, 0.02 eV (1%) off. Each value is one atom's, in one small model, and atoms of one bonding differ by a few tenths of an eV in a glass. The core is frozen but for the hole."], "members": [{"member": "La in place of Al (built at Al113), 2.4 Å into the amorphous Al₂O₃ from the electrode's outer plane at interface 1: O147, 3.5 Å from the defect's centre, with bonds to three Al", "r²SCAN": -0.38, "LAK": -0.35, "PBEsol": -0.37}, {"member": "La in place of Al (built at Al113), 2.4 Å into the amorphous Al₂O₃ from the electrode's outer plane at interface 1: O227, bonded to the added La, with bonds to two Al and one La", "r²SCAN": -0.63, "LAK": -0.63, "PBEsol": -0.59}, {"member": "Mg in place of Al (built at Al113), 2.5 Å into the amorphous Al₂O₃ from the electrode's outer plane at interface 1: O214, bonded to the added Mg, with bonds to two Al and one Mg", "r²SCAN": -0.92, "LAK": -0.91, "PBEsol": -0.87}, {"member": "Mg in place of Al (built at Al113), 2.5 Å into the amorphous Al₂O₃ from the electrode's outer plane at interface 1: O227, bonded to the added Mg, with bonds to two Al and one Mg", "r²SCAN": -0.82, "LAK": -0.8, "PBEsol": -0.78}, {"member": "Mo in place of Al (built at Al113), 1.9 Å into the amorphous Al₂O₃ from the electrode's outer plane at interface 1: O214, bonded to the added Mo, with bonds to two Al and one Mo", "note": "With the defect, 9 bonds beyond the defect's own atoms have formed or broken, so the changes include a rearrangement of the stack.", "r²SCAN": -1.15, "LAK": -1.21, "PBEsol": -1.04}, {"member": "Nb in place of Al (built at Al113), 2.1 Å into the amorphous Al₂O₃ from the electrode's outer plane at interface 1: O251, bonded to the added Nb, with bonds to three Mo and one Nb", "r²SCAN": 0.21, "LAK": 0.19, "PBEsol": 0.22}, {"member": "Si in place of Al (built at Al113), 2.9 Å into the amorphous Al₂O₃ from the electrode's outer plane at interface 1: O214, bonded to the added Si, with bonds to two Al and one Si", "note": "With the defect, 13 bonds beyond the defect's own atoms have formed or broken, so the changes include a rearrangement of the stack.", "r²SCAN": 1.84, "LAK": 1.92, "PBEsol": 1.69}, {"member": "Si in place of Al (built at Al113), 2.9 Å into the amorphous Al₂O₃ from the electrode's outer plane at interface 1: O227, bonded to the added Si, with bonds to two Al and one Si", "note": "With the defect, 13 bonds beyond the defect's own atoms have formed or broken, so the changes include a rearrangement of the stack.", "r²SCAN": 1.96, "LAK": 2.04, "PBEsol": 1.82}, {"member": "Ti in place of Al (built at Al113), 2.3 Å into the amorphous Al₂O₃ from the electrode's outer plane at interface 1: O97, 3.3 Å from the defect's centre, with bonds to three Mo", "note": "With the defect, O97 lies 2.7 Å from its own site in the clean stack; 13 bonds beyond the defect's own atoms have formed or broken, so the changes include a rearrangement of the stack.", "r²SCAN": -0.62, "LAK": -0.79, "PBEsol": -0.37}, {"member": "Y in place of Al (built at Al113), 2.4 Å into the amorphous Al₂O₃ from the electrode's outer plane at interface 1: O227, bonded to the added Y, with bonds to two Al and one Y", "r²SCAN": -0.43, "LAK": -0.41, "PBEsol": -0.41}], "agreement": {"margin": 0.1, "all methods": {"on_each_member's_sign": {"agree": 10, "disagree": 0}, "on_each_pair's_order": {"agree": 39, "disagree": 1, "too_close_to_tell": 5}}, "LAK against r²SCAN": {"on_each_member's_sign": {"agree": 10, "disagree": 0}, "on_each_pair's_order": {"agree": 41, "disagree": 0, "too_close_to_tell": 4}, "mean_difference": -0.001, "mean_absolute_difference_as_percent_of_the_mean_size": 5.5, "mean_absolute_difference_in_changes_between_members_as_percent_of_their_mean_size": 6.6}, "PBEsol against r²SCAN": {"on_each_member's_sign": {"agree": 10, "disagree": 0}, "on_each_pair's_order": {"agree": 40, "disagree": 0, "too_close_to_tell": 5}, "mean_difference": 0.024, "mean_absolute_difference_as_percent_of_the_mean_size": 9.2, "mean_absolute_difference_in_changes_between_members_as_percent_of_their_mean_size": 10.6}}}, {"quantity": "the change that the defect makes in an atom's Mo 3d binding energy, in eV", "methods_and_checks": ["XPS binding energies by ΔSCF in VASP 6.6.1, with plane waves to 420 eV and PAW potentials, in the meta-GGA r²SCAN, the meta-GGA LAK and the GGA PBEsol, each self-consistent. A binding energy is the total energy with one core electron taken from one atom, less the ground state's, with the atoms held. The valence electrons relax about the hole. The hole is spherical and has no spin, and the other core electrons are frozen, so there are no multiplets, spin–orbit splittings, satellites or widths. The structures were relaxed beforehand in our DFT code's r²SCAN. The runs have the one k-point (¼, ¼, 0), 0.2 eV of Gaussian smearing and no spin. The electron goes to the Fermi level, so the cell stays neutral. The hole's periodic images are removed by this study's own model of a Gaussian charge between grounded plates, with the oxide's calculated optical permittivity. The metal's electrons screen the hole, partly on its own atom, whose gain is counted in the bands within about 1 eV of the Fermi level. Holes are made only in the metal and within about 5.5 Å of it, since in so small a cell a further one and its images can pull the oxide's conduction band down to the Fermi level. The defect has the lowest form that a search found near its site, from starts that were built by rule or proposed by learned potentials. It's named as it was built, and its bonds show what it became. Only a few of the added and near atoms have a hole. Most near ones were picked for a bond to an added atom or for the largest change of their potential in our DFT code, so they aren't typical. The Fermi level sets its charge. Its own images are removed by that model too, with the static permittivity and a charge that is fitted to the far atoms' levels. Each binding energy is calculated as a difference from the same line in a gas, and put on an absolute scale by the measured Mo 3d₅/₂ at 233.9 eV in Mo(C₅H₅)₂H₂ (as given in Wiebelhaus, Inorg. Chem.). A shift uses no measured value. Against measurements, this study's HSE06 values (r²SCAN's at metals) were off on average by 0.32 eV (28.4%) in 55 shifts of atoms at interfaces or defects (with the right sign in 50 of the 51 of 0.3 eV or more), 0.33 eV (12.1%) in 16 shifts between layers (with the right sign in 16 of the 16 of 0.3 eV or more) and 0.42 eV (42% of a typical shift of 1 eV) in 38 lines counted from another element's or from a metal's Fermi level. Our marks are 25% with nine right signs in ten for each of the first two groups, and 0.5 eV for the third. By those, the first misses. Without GeO₂'s values, whose miss led us to change Ge's PAW file, the first group was 0.29 eV (26.6%) off, and the first misses. 49 more measured values have no calculated one. A measured peak's assignment to a bonding is itself often inferred, and some were measured on another shell, as Ga's and Ge's 3d. As a test of the frozen core, HSE06's shifts between gas molecules were set against all-electron ΔSCF in PySCF: Mo 3d was, in one shift, 0.33 eV (7%) too large. Each value is one atom's, in one small model, and atoms of one bonding differ by a few tenths of an eV in a glass. The core is frozen but for the hole."], "members": [{"member": "Mo in place of Al (built at Al113), 1.9 Å into the amorphous Al₂O₃ from the electrode's outer plane at interface 1: Mo67, bonded to the added Mo, with bonds to eleven Mo", "note": "With the defect, 9 bonds beyond the defect's own atoms have formed or broken, so the changes include a rearrangement of the stack.", "r²SCAN": -0.32, "LAK": -0.32, "PBEsol": -0.3}, {"member": "Nb in place of Al (built at Al113), 2.1 Å into the amorphous Al₂O₃ from the electrode's outer plane at interface 1: Mo80, bonded to the added Nb, with bonds to eight Mo, one Nb and one O", "r²SCAN": -0.12, "LAK": -0.11, "PBEsol": -0.12}, {"member": "Ti in place of Al (built at Al113), 2.3 Å into the amorphous Al₂O₃ from the electrode's outer plane at interface 1: Mo71, bonded to the added Ti, with bonds to ten Mo and one Ti", "note": "With the defect, O97 lies 2.7 Å from its own site in the clean stack; 13 bonds beyond the defect's own atoms have formed or broken, so the changes include a rearrangement of the stack.", "r²SCAN": -0.21, "LAK": -0.19, "PBEsol": -0.22}, {"member": "Y in place of Al (built at Al113), 2.4 Å into the amorphous Al₂O₃ from the electrode's outer plane at interface 1: Mo80, bonded to the added Y, with bonds to nine Mo, one O and one Y", "r²SCAN": -0.11, "LAK": -0.1, "PBEsol": -0.12}], "agreement": {"margin": 0.1, "all methods": {"on_each_member's_sign": {"agree": 3, "disagree": 0, "too_close_to_tell": 1}, "on_each_pair's_order": {"agree": 2, "disagree": 0, "too_close_to_tell": 4}}, "LAK against r²SCAN": {"on_each_member's_sign": {"agree": 3, "disagree": 0, "too_close_to_tell": 1}, "on_each_pair's_order": {"agree": 3, "disagree": 0, "too_close_to_tell": 3}, "mean_difference": 0.01, "mean_absolute_difference_as_percent_of_the_mean_size": 5.3, "mean_absolute_difference_in_changes_between_members_as_percent_of_their_mean_size": 8.3}, "PBEsol against r²SCAN": {"on_each_member's_sign": {"agree": 4, "disagree": 0}, "on_each_pair's_order": {"agree": 2, "disagree": 0, "too_close_to_tell": 4}, "mean_difference": 0.0, "mean_absolute_difference_as_percent_of_the_mean_size": 5.3, "mean_absolute_difference_in_changes_between_members_as_percent_of_their_mean_size": 13.9}}}]}